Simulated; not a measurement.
{"formula": "Ga7Sn6", "space_group": "R-3m", "property": "electric field gradients and quadrupole couplings", "method": {"name": "r²SCAN", "program": "dft", "known_error": "In our tests on 74 crystals, 83 quadrupole couplings of various elements lay typically 10% from the measured ones, and within 25% four times in five, though small ones can be far off."}, "notes": ["The gradients are for atoms at rest. Vzz is the tensor's principal value of largest size. A coupling is the size of eQVzz/h, for the isotope's tabulated quadrupole moment Q (Stone, IAEA, INDC(NDS)-0833, 2021). A site's number counts its element's sites in the structure's order.", "Spin–orbit coupling is left out, which can move the gradients at and beside Sn. In our tests it moved some heavy elements' by next to nothing, and Bi's in Bi₂Se₃ by over half.", "The remaining notes are on the crystal's structure and ground state.", "r²SCAN puts grey tin, the reference for Sn, about 0.1 eV per atom too far below white tin, the metal (against the real difference in Mehl et al., arXiv:2010.07168). So a metal's formation energy can be about 0.1 eV too high for each Sn atom, as our fit to measured intermetallics also finds, with a wide scatter. That changes its energy above the hull only where elemental Sn is a competing phase."], "caution": "Some of these results are doubtful; see the notes after them.", "values": {"sites": {"Ga1": {"Vzz_1e21_V_per_m2": -1.87, "asymmetry": 0.0, "Vzz_axis": "along c", "isotope": "69Ga", "quadrupole_coupling_size_MHz": 7.73, "highest_NQR_line_MHz": 3.87}, "Ga2": {"Vzz_1e21_V_per_m2": 0.96, "asymmetry": 0.61, "Vzz_axis": "at right angles to c", "isotope": "69Ga", "quadrupole_coupling_size_MHz": 3.97, "highest_NQR_line_MHz": 2.11}, "Sn1": {"Vzz_1e21_V_per_m2": -6.99, "asymmetry": 0.0}, "Sn2": {"Vzz_1e21_V_per_m2": -5.34, "asymmetry": 0.0}, "Sn3": {"Vzz_1e21_V_per_m2": -0.53, "asymmetry": 0.0}}}, "structure": {"cell": {"a": 5.79, "c": 30.578}, "sites": [["Ga", "3a", 0, 0, 0], ["Ga", "18h", 0.1724, 0.8276, 0.748], ["Sn", "6c", 0, 0, 0.1717], ["Sn", "6c", 0, 0, 0.3295], ["Sn", "6c", 0, 0, 0.4478]], "relaxed_in": "r²SCAN", "starting_structure": "a calculated one from the Alexandria database"}, "ground_state": {"method": "r²SCAN", "program": "dft", "energy_above_hull_meV_per_atom": 205, "magnetic_order": "none"}, "notes_on_the_results": {"notes": ["By Löwdin's projections, Ga1's p orbital along the axis of Vzz holds 0.56 electrons, and the two across it 0.55 each on average; Ga2's p orbital along the axis of Vzz holds 0.62 electrons, and the two across it 0.62 each on average. These counts move charge from anions to cations, so they compare only between sites with like neighbours, and to about 0.03 electron. In our tests an imbalance of under 0.2 electron followed the gradient poorly.", "At Sn1, Sn2 and Sn3, a coarser mesh of k-points may change the gradient by up to a quarter, or by 0.04 × 10²¹ V/m² where it is small.", "The remaining notes are on the crystal's structure and ground state.", "The crystal's relaxation moved far from the starting structure."]}, "run_times": {"this_property": ["r²SCAN single point with electric field gradients, 2 runs (13 atoms): 8 s (392 k-points) and 11 s (784 k-points) on 16 vCPUs (AMD EPYC).", "r²SCAN single point (13 atoms, 392 k-points): 14 s on 16 vCPUs (AMD EPYC).", "Together these used 8.8 vCPU-minutes."]}}